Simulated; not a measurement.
{"material": "ZrO2 with La on 6.25% of the cation sites, Ce on 3.12% of the cation sites and compensating vacancies on 1.56% of the O sites, stress-free", "series": ["Fluorite oxides with 2 La on cation sites, 1 Ce on cation sites and 1 anion vacancy, in a cell of 32 formula units, stress-free: the host changes", "ZrO2 with 2 X on cation sites, 1 Ce on cation sites and 1 anion vacancy, in a cell of 32 formula units, stress-free: the element X changes", "ZrO2 with 2 La on cation sites, 1 X on cation sites and 1 anion vacancy, in a cell of 32 formula units, stress-free: the element X changes", "ZrO2 with 2n La on cation sites, n Ce on cation sites and n anion vacancies, in a cell of 32 formula units, stress-free: the number n changes"], "method": "Plane-wave PAW DFT in our DFT code, with static nuclei, in a neutral periodic cell of 32 formula units, Zr29La2CeO63. Structures were searched with the learned potential PET-MAD, which also proposed the steps, and relaxed on r²SCAN+rVV10's forces at the k-point (¼, ¼, ¼). Values in r²SCAN, PBEsol and LDA are each relaxed again in that functional, on its own lattice, and HSE06's are single points on the r²SCAN+rVV10 structures. Energies, gaps and charges are taken on four k-points that include Γ, after a search for lower electronic states, which also tries spin in the main method, and in the others if the gap is narrow. A gap is between the last filled and the first empty level there, a defect's included. The smooth cutoff is centred at 570 eV, or 510 eV in HSE06. The cell's edges are free and its angles held, but for the monoclinic phase's own. The polar phase's long axis is a, its polar and spacer layers alternate along b, and its polar axis is c. Space groups are those of the pure oxides. Each phase was tested for a plateau by relaxing its atoms further, towards 0.001 eV/Å, and then its cell if they moved, and any fall of over 0.5 meV per formula unit was kept. The cations are in one fixed quasi-random arrangement. Coordinations are Hoppe's effective ones, with their weighted bond lengths. PET-MAD tried each compensating vacancy or guest anion on each site in turn, separately in each stress-free phase. The search for the tetragonal phase leans against forms in which Hf and Zr lose their eighth bond, and of two searches for a sevenfold phase, one that keeps it whole is preferred to one that half collapses. Two cells' levels are lined up by the mean electrostatic potential at their O atoms. There is no vibrational, surface or interface energy.", "known_errors": ["The checks against measurements give mean differences, for r²SCAN+rVV10 unless another method is named. Our marks were set beforehand. A value's is in brackets, and changes between compositions or stresses have to be within 50% of their size, with 80% going the right way.", "The polar phase's lattice constants, against measured ones of HfO2 with Ce, Y or Zr and of ZrO2: 0.6% off on 16 values (mark 1%). This met our marks.", "The HSE06 gap, against a film of Hf0.5Zr0.5O2: 6% too high on 1 value (mark 10%). This met our marks.", "The tetragonal phase's energy over the monoclinic's at 0 K, against the heats of that change in hot HfO2 and ZrO2: 28% too high on 2 values (mark 30%); the change is 98% off. This missed our marks.", "Whether the dopants with which one lab found a high remanent polarisation (Y, La, Sr, Ba, Nd, Sm and Er) favour polar over monoclinic HfO2, at 6.25%, more than those with a low one (Al, Ga, In, Mg, Co and Ni): 42 of 42 pairs go the right way. This met our marks. The order within either group wasn't tested.", "Which way HfO2's phases move with more Y, Sr, Ba, Mg or Ce, against experiment: 5 of 6 go the right way. This met our marks. The wrong one is Mg's.", "Other dopants weren't checked, nor the effects of vacancies or strain.", "VASP's r²SCAN+rVV10 differs by 6% on 23 energies (of 36 meV per formula unit on average).", "In undoped crystals, on 33 energies (of 47 meV per formula unit on average), the differences from the RPA are 6% for r²SCAN+rVV10, 33% for r²SCAN, 13% for PBEsol, 35% for LDA and 50% for HSE06.", "A doped cell's stress-free phases are searched twice, the second time harder. So a lower form may remain.", "Another quasi-random arrangement of the dopants changed 84 energies between phases by 24% on average, and 28 meV per formula unit at most."], "energy_over_the_polar_phase_meV_per_formula_unit": {"monoclinic (P2₁/c)": {"r²SCAN+rVV10": -7.6, "r²SCAN": -20.7, "PBEsol": -22.4, "LDA": -9.6, "HSE06": -28.9, "methods_agree_on_the_sign": "yes"}, "antipolar orthorhombic (Pbca)": {"r²SCAN+rVV10": -5.2, "r²SCAN": -1.9, "PBEsol": -3.0, "LDA": -4.1, "HSE06": 0.3, "methods_agree_on_the_sign": "too close to tell"}, "tetragonal (P4₂/nmc)": {"r²SCAN+rVV10": -3.7, "r²SCAN": 0.9, "PBEsol": -6.5, "LDA": -22.8, "HSE06": 1.0, "methods_agree_on_the_sign": "too close to tell"}}, "lowest_of_these": {"r²SCAN+rVV10": "monoclinic", "r²SCAN": "monoclinic", "PBEsol": "monoclinic", "LDA": "tetragonal", "HSE06": "monoclinic"}, "r²SCAN+rVV10_over_the_polar_phase_in_two_other_quasi_random_arrangements_searched_once_meV_per_formula_unit": [{"monoclinic": -25.1, "antipolar": -10.4, "tetragonal": -12.5}, {"monoclinic": -10.9, "antipolar": -6.0, "tetragonal": -11.9}], "changes": {"from": "ZrO2, stress-free", "the monoclinic (P2₁/c) phase's energy over the polar phase's, in meV per formula unit": {"r²SCAN+rVV10": 26.6, "r²SCAN": 29.7, "PBEsol": 30.3, "LDA": 29.9, "HSE06": 33.8, "methods_agree_on_the_sign": "yes"}, "the antipolar orthorhombic (Pbca) phase's energy over the polar phase's, in meV per formula unit": {"r²SCAN+rVV10": 8.6, "r²SCAN": 8.1, "PBEsol": 8.2, "LDA": 9.1, "HSE06": 7.7, "methods_agree_on_the_sign": "yes"}, "the tetragonal (P4₂/nmc) phase's energy over the polar phase's, in meV per formula unit": {"r²SCAN+rVV10": -30.5, "r²SCAN": -29.5, "PBEsol": -32.5, "LDA": -32.9, "HSE06": -30.7, "methods_agree_on_the_sign": "yes"}, "the polar phase's gap, in eV": {"r²SCAN+rVV10": -2.04, "r²SCAN": -2.08, "PBEsol": -1.79, "LDA": -1.76, "HSE06": -1.56, "methods_agree_on_the_sign": "yes"}, "the polar phase's last filled and first empty levels, in eV": {"HSE06": [0.02, -1.53]}}, "phases": {"polar orthorhombic (Pca2₁)": {"search": "PET-MAD relaxed 91 starts, of which 91 kept this phase, and r²SCAN+rVV10 refined 16.", "r²SCAN+rVV10": {"a_b_c_A": [5.302, 5.099, 5.149], "volume_per_cation_site_A3": 34.81, "by_element": {"La": {"coordination": 6.7, "bond_A": 2.399, "bader_charge_e": 2.14}, "Zr": {"coordination": 6.6, "bond_A": 2.145, "bader_charge_e": 2.68}, "Ce": {"coordination": 6.9, "bond_A": 2.281, "bader_charge_e": 2.42}, "O": {"coordination": 3.3, "bond_A": 2.154, "bader_charge_e": -1.34}}, "mean_anion_shifts_from_fluorite_A": {"tetragonal_along_a": 0.339, "polar_along_c": 0.26, "antipolar_along_c": 0.258}, "rms_shift_from_the_pure_phase_A": 0.15}, "r²SCAN": {"a_b_c_A": [5.319, 5.112, 5.164]}, "PBEsol": {"a_b_c_A": [5.285, 5.089, 5.137]}, "LDA": {"a_b_c_A": [5.239, 5.054, 5.099]}, "gap_eV": {"r²SCAN+rVV10": 2.36, "r²SCAN": 2.32, "PBEsol": 2.08, "LDA": 2.14, "HSE06": 3.96}, "lowest_sites_found": [{"what": "anion vacancy", "bonded_sites": ["La", "Zr", "Zr"], "nearest_dopant_A": 2.0}]}, "monoclinic (P2₁/c)": {"search": "PET-MAD relaxed 91 starts, of which 91 kept this phase, and r²SCAN+rVV10 refined 16.", "r²SCAN+rVV10": {"a_b_c_A": [5.297, 5.162, 5.275], "angles_deg": [90.0, 90.0, 98.0], "volume_per_cation_site_A3": 35.71, "by_element": {"La": {"coordination": 6.7, "bond_A": 2.387, "bader_charge_e": 2.14}, "Zr": {"coordination": 6.6, "bond_A": 2.144, "bader_charge_e": 2.68}, "Ce": {"coordination": 6.3, "bond_A": 2.269, "bader_charge_e": 2.39}, "O": {"coordination": 3.3, "bond_A": 2.153, "bader_charge_e": -1.34}}}, "r²SCAN": {"a_b_c_A": [5.344, 5.19, 5.271], "angles_deg": [90.0, 90.0, 98.3]}, "PBEsol": {"a_b_c_A": [5.307, 5.164, 5.253], "angles_deg": [90.0, 90.0, 98.5]}, "LDA": {"a_b_c_A": [5.245, 5.119, 5.223], "angles_deg": [90.0, 90.0, 98.3]}, "gap_eV": {"r²SCAN+rVV10": 2.15, "r²SCAN": 2.09, "PBEsol": 1.88, "LDA": 1.95, "HSE06": 3.65}, "last_filled_and_first_empty_levels'_shifts_from_the_polar_phase_eV": {"HSE06": [-0.02, -0.33]}, "lowest_sites_found": [{"what": "anion vacancy", "bonded_sites": ["Ce", "Zr", "Zr"], "nearest_dopant_A": 2.1}]}, "antipolar orthorhombic (Pbca)": {"search": "PET-MAD relaxed 91 starts, of which 91 kept this phase, and r²SCAN+rVV10 refined 18.", "r²SCAN+rVV10": {"a_b_c_A": [5.292, 5.076, 5.15], "volume_per_cation_site_A3": 34.59, "by_element": {"La": {"coordination": 6.6, "bond_A": 2.394, "bader_charge_e": 2.14}, "Zr": {"coordination": 6.7, "bond_A": 2.149, "bader_charge_e": 2.68}, "Ce": {"coordination": 6.7, "bond_A": 2.274, "bader_charge_e": 2.41}, "O": {"coordination": 3.3, "bond_A": 2.156, "bader_charge_e": -1.34}}}, "r²SCAN": {"a_b_c_A": [5.303, 5.09, 5.165]}, "PBEsol": {"a_b_c_A": [5.277, 5.067, 5.138]}, "LDA": {"a_b_c_A": [5.238, 5.031, 5.098]}, "gap_eV": {"r²SCAN+rVV10": 2.41, "r²SCAN": 2.36, "PBEsol": 2.14, "LDA": 2.22, "HSE06": 4.02}, "last_filled_and_first_empty_levels'_shifts_from_the_polar_phase_eV": {"HSE06": [-0.07, -0.02]}, "lowest_sites_found": [{"what": "anion vacancy", "bonded_sites": ["La", "Zr", "Zr"], "nearest_dopant_A": 2.0}]}, "tetragonal (P4₂/nmc)": {"search": "PET-MAD relaxed 91 starts, of which 91 kept this phase, and r²SCAN+rVV10 refined 18.", "r²SCAN+rVV10": {"a_b_c_A": [5.21, 5.133, 5.146], "volume_per_cation_site_A3": 34.41, "by_element": {"La": {"coordination": 7.9, "bond_A": 2.428, "bader_charge_e": 2.15}, "Zr": {"coordination": 6.7, "bond_A": 2.155, "bader_charge_e": 2.69}, "Ce": {"coordination": 7.7, "bond_A": 2.319, "bader_charge_e": 2.42}, "O": {"coordination": 3.4, "bond_A": 2.17, "bader_charge_e": -1.34}}, "rms_shift_from_the_pure_phase_A": 0.19, "share_of_Hf_and_Zr_with_eight_bonds_of_those_that_vacancies_allow": 0.87}, "r²SCAN": {"a_b_c_A": [5.24, 5.15, 5.157]}, "PBEsol": {"a_b_c_A": [5.185, 5.118, 5.134]}, "LDA": {"a_b_c_A": [5.127, 5.079, 5.096]}, "gap_eV": {"r²SCAN+rVV10": 2.48, "r²SCAN": 2.47, "PBEsol": 2.21, "LDA": 2.28, "HSE06": 3.98}, "last_filled_and_first_empty_levels'_shifts_from_the_polar_phase_eV": {"HSE06": [-0.12, -0.1]}, "lowest_sites_found": [{"what": "anion vacancy", "bonded_sites": ["Zr", "Zr", "Zr", "Zr"], "nearest_dopant_A": 4.2}]}, "non-polar orthorhombic (Pbcn)": {"search": "PET-MAD relaxed 147 starts, of which 0 kept this phase, and r²SCAN+rVV10 refined 2.", "not_found": "In r²SCAN+rVV10 it relaxed to a structure nearer to the polar phase. It ended 0.15 Å rms from the pure polar phase, with 0 atoms over 0.7 Å from its sites, and 11% of the way to another variant of it. That end lies at +0.0 meV per formula unit from the polar phase."}}, "r²SCAN+rVV10_structure_of_the_polar_phase": {"cell_A": [[10.605, 0.0, 0.0], [0.0, 10.199, 0.0], [0.0, 0.0, 10.299]], "fractional_positions": {"La": "0.0021 0.9923 0.0008; 0.5084 0.4985 0.5093", "Zr": "0.0154 0.0101 0.4981; 0.9860 0.2426 0.2477; 0.9844 0.2476 0.7480; 0.0169 0.5163 0.9987; 0.0128 0.5047 0.5000; 0.9857 0.7368 0.2560; 0.9909 0.7354 0.7311; 0.2356 0.0082 0.2494; 0.2338 0.0131 0.7477; 0.2613 0.2388 0.9913; 0.2657 0.2357 0.4957; 0.2362 0.5114 0.7496; 0.2711 0.7435 0.0028; 0.2681 0.7517 0.5047; 0.5196 0.0105 0.9981; 0.5178 0.0124 0.4987; 0.4824 0.2370 0.2408; 0.4853 0.2411 0.7516; 0.5110 0.5047 0.0001; 0.4877 0.7450 0.2546; 0.4875 0.7477 0.7531; 0.7363 0.0123 0.2482; 0.7370 0.0139 0.7443; 0.7645 0.2496 0.0016; 0.7702 0.2414 0.4969; 0.7348 0.5056 0.2519; 0.7395 0.5110 0.7593; 0.7464 0.7379 0.0135; 0.7630 0.7434 0.5013", "Ce": "0.2427 0.4996 0.2551", "O": "0.1368 0.1417 0.1253; 0.1174 0.1453 0.3735; 0.1335 0.1453 0.6224; 0.1179 0.1530 0.8685; 0.0655 0.4059 0.1676; 0.1739 0.4049 0.4395; 0.0705 0.4139 0.6807; 0.1830 0.4134 0.9261; 0.1294 0.6536 0.1201; 0.1118 0.6429 0.3793; 0.1338 0.6465 0.6218; 0.1126 0.6485 0.8703; 0.0740 0.9045 0.2039; 0.1858 0.9164 0.4395; 0.0654 0.9126 0.6861; 0.1908 0.9024 0.9217; 0.3870 0.1005 0.1185; 0.3684 0.1007 0.3718; 0.3855 0.1139 0.6206; 0.3664 0.1065 0.8704; 0.3228 0.3347 0.1560; 0.4053 0.3406 0.3930; 0.3304 0.3546 0.6626; 0.4309 0.3406 0.9223; 0.3927 0.6135 0.1253; 0.3621 0.6275 0.3764; 0.3757 0.6241 0.6387; 0.3639 0.6087 0.8803; 0.3236 0.8451 0.1775; 0.4375 0.8478 0.4297; 0.3233 0.8546 0.6772; 0.4427 0.8435 0.9293; 0.6354 0.1423 0.1220; 0.6154 0.1425 0.3705; 0.6357 0.1502 0.6220; 0.6143 0.1437 0.8748; 0.5670 0.4052 0.1756; 0.6891 0.3980 0.4166; 0.5814 0.4074 0.7091; 0.6887 0.4214 0.9413; 0.6310 0.6388 0.1318; 0.6254 0.6551 0.3746; 0.6434 0.6514 0.6399; 0.6106 0.6446 0.8831; 0.5810 0.9018 0.1686; 0.6869 0.9130 0.4270; 0.5713 0.9143 0.6788; 0.7067 0.9118 0.9253; 0.8768 0.1193 0.1300; 0.8691 0.1045 0.3747; 0.8870 0.1104 0.6235; 0.8580 0.1260 0.8680; 0.8212 0.3471 0.1748; 0.9349 0.3403 0.4224; 0.8222 0.3510 0.6673; 0.9255 0.3626 0.9149; 0.8801 0.6087 0.1259; 0.8653 0.6060 0.3775; 0.8849 0.6062 0.6257; 0.8692 0.6507 0.8797; 0.8341 0.8538 0.1597; 0.9334 0.8392 0.4341; 0.8256 0.8489 0.6809"}}, "run_times": ["one phase's search with PET-MAD, and its r²SCAN+rVV10 relaxations in our DFT code, 20 runs (95 atoms): 282 to 4,168 s each on 8 vCPUs (AMD EPYC, Intel Xeon).", "tighter r²SCAN+rVV10 relaxations of the phases in our DFT code, 12 runs (95 atoms): 56 to 247 s each on 8 vCPUs (AMD EPYC, Intel Xeon).", "r²SCAN+rVV10 single points in our DFT code, with a search for lower electronic states and Bader charges (95 atoms): 1,654 s on 8 vCPUs (AMD EPYC).", "the phases, bands and saddle relaxed again in r²SCAN, in our DFT code, with steps from PET-MAD (95 atoms): 1,462 s on 8 vCPUs (AMD EPYC).", "tighter r²SCAN relaxations of the phases in our DFT code (95 atoms): 260 s on 8 vCPUs (AMD EPYC).", "r²SCAN single points in our DFT code, with a search for lower electronic states (95 atoms): 545 s on 8 vCPUs (AMD EPYC).", "the phases, bands and saddle relaxed again in PBEsol, in our DFT code, with steps from PET-MAD (95 atoms): 2,344 s on 8 vCPUs (Intel Xeon).", "tighter PBEsol relaxations of the phases in our DFT code (95 atoms): 231 s on 8 vCPUs (AMD EPYC).", "PBEsol single points in our DFT code, with a search for lower electronic states (95 atoms): 599 s on 8 vCPUs (Intel Xeon).", "the phases, bands and saddle relaxed again in LDA, in our DFT code, with steps from PET-MAD (95 atoms): 2,831 s on 8 vCPUs (Intel Xeon).", "tighter LDA relaxations of the phases in our DFT code (95 atoms): 243 s on 8 vCPUs (AMD EPYC).", "LDA single points in our DFT code, with a search for lower electronic states (95 atoms): 513 s on 8 vCPUs (AMD EPYC).", "HSE06 single points in our DFT code, with a search for lower electronic states (95 atoms): 3,013 s on 16 vCPUs (AMD EPYC).", "r²SCAN+rVV10 single points in our DFT code, with a search for lower electronic states, 2 runs (95 atoms): 246 to 388 s each on 8 vCPUs (Intel Xeon).", "HSE06 single points in our DFT code, with a search for lower electronic states (95 atoms): 16 s on one H100."]}